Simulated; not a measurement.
{"formula": "BeO", "crystal": "BeO", "space_group": "P6_3mc", "property": "how much a point defect lowers the lattice thermal conductivity", "of": {"defect": "Ni on Be's site", "site": "2b (0.3333, 0.6667, 0.0001)", "charge": 0, "unpaired_electrons": 2, "masses_amu": {"Ni": 58.7, "Be": 9.0}, "1e20_per_cm3_as_percent_of_the_atoms": 0.069}, "method": {"programs": "VASP 6.6.1, with our own scripts for the relaxations and force constants", "steps": ["The defect's spin and starting structure were taken from a separate search of ours in VASP, among several structures. By that search's energies in r²SCAN, set against HSE06's band edges, this is its stable charge for Fermi levels from 2.45 to 5.73 eV above the valence-band top, in a gap of 9.56 eV.", "The aim was to relax it in r²SCAN in supercells of 72 and 192 sites, and in HSE06 and PBEsol in 72, and to take its force constants from moving the nearby atoms by ±0.02 Å, for its scattering of phonons. The runs have a cutoff of 420 eV and one k-point, away from Γ, but for r²SCAN's relaxation in the small supercell, which has 3 symmetric ones."], "sites_in_the_supercells": {"small": 72, "large": 192}}, "no_result": "Its force constants in r²SCAN, in the small supercell, leave one distortion unstable, but relaxing along that gained under 1 meV. So either its well is too flat for these force constants to resolve, or the single k-point has softened it, and no harmonic scattering rates can be given.", "structure": {"host": {"cell_in_Å": {"r²SCAN": {"a": 2.693, "c": 4.374}, "HSE06": {"a": 2.684, "c": 4.36}, "PBEsol": {"a": 2.694, "c": 4.376}}, "sites_in_r²SCAN": [["Be", "2b", 0.3333, 0.6667, 0.0001], ["O", "2b", 0.3333, 0.6667, 0.3779]], "starting_structure": "a measured one from the Crystallography Open Database"}}, "run_times": ["r²SCAN relaxation in VASP, 4 runs (72 atoms): 299 to 1,729 s each on 32 vCPUs (AMD EPYC, Intel Xeon).", "r²SCAN relaxation in VASP, 2 runs (72 atoms): 610 to 2,273 s each on 16 vCPUs (AMD EPYC).", "r²SCAN force constants in VASP, 3 runs (72 atoms): 3,021 to 14,222 s each on 16 vCPUs (AMD EPYC, Intel Xeon).", "the change in the force constants, and the supercell's stability, 2 runs: 1 to 2 s each on 4 vCPUs (AMD EPYC, Intel Xeon)."]}